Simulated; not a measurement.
{"formula": "MnPd", "space_group": "P4/mmm", "property": "relaxed structure and ground state", "method": {"name": "r²SCAN", "program": "VASP 6.6.1", "in_general": "The crystal is relaxed with density functional theory in VASP, a plane-wave PAW code, using r²SCAN, a meta-GGA functional, with spin. DFT starts from a learned potential's guess (PET-MAD or PET-OMat) where that lies near the starting structure, and from the starting structure too where the guess goes far. A few collinear magnetic orders are tried wherever a moment survives, and the relaxation keeps the starting symmetry unless such an order lowers it. All this is at 0 K, for perfectly ordered crystals, without zero-point energy, spin–orbit coupling, a Hubbard U or long-range dispersion forces. VASP gives the energies, forces and stresses, and our own optimiser moves the atoms and the cell, with the stress corrected for the finite cutoff.", "caveats": ["In our tests r²SCAN made most magnetic metals' net moments too large, a few by over half. A weak moment can be several times too large, and even a large one may not be real."]}, "notes": ["In our tests r²SCAN made most magnetic metals' net moments too large, a few by over half. A weak moment can be several times too large, and even a large one may not be real."], "values": {"volume_Å3_per_atom": 14.73, "density_g_per_cm3": 9.09, "formation_energy_eV_per_atom": -0.546, "cohesive_energy_eV_per_atom": 4.21, "band_gap_eV": 0.0, "magnetic_order": "antiferromagnetic", "net_spin_moment_μB_per_formula_unit": 0.0, "largest_atomic_spin_moment_μB": 4.13}, "structure": {"cell": {"a": 2.853, "c": 3.62}, "sites": [["Mn", "1a", 0, 0, 0], ["Pd", "1d", 0.5, 0.5, 0.5]], "relaxed_in": "r²SCAN", "starting_structure": "a calculated one from the Materials Project", "before_relaxation": {"space_group": "Pm-3m", "cell": {"a": 3.11}, "sites": [["Mn", "1a", 0, 0, 0], ["Pd", "1b", 0.5, 0.5, 0.5]]}}, "measured": ["Measured at an unlisted temperature: a = 2.877 Å and c = 3.585 Å (Philosophical Magazine, Serie 8 16, 1063, 1967; COD 1522067). The relaxed volume is 0.7% smaller."], "notes_on_the_results": {"notes": ["Relaxed MnPd: space group P4/mmm, 2 atoms in the primitive cell, 14.73 Å³ per atom, 9.09 g/cm³", "The crystal began in space group Pm-3m with 2 atoms in the primitive cell, and lost some of that symmetry.", "Neighbours: Mn has 8 Pd at 2.71 Å and 4 Mn at 2.85 Å [cuboctahedron]. Pd has 8 Mn at 2.71 Å and 4 Pd at 2.85 Å [cuboctahedron].", "Formation energy: −0.546 eV per atom, from antiferromagnetic δ-Mn (space group Im-3m, lower in r²SCAN than its usual form) and fcc Pd (space group Fm-3m, ferromagnetic in r²SCAN, unlike the real metal; the moments lower it by about 10 meV per atom).", "Cohesive energy: 4.21 eV per atom, from free atoms. The elements' own are Mn 3.23, Pd 4.09.", "Magnetism: antiferromagnetic, with no net moment. Spins are opposed in all of the Mn–Mn pairs at 2.85 Å and in none at 3.62 Å. The spins form alternating (110) layers, 2.0 Å apart. The moments within atomic spheres, whose radii are about 0.4 of each atom's shortest bond and so grow with it, are Mn ±4.13 μB.", "This is the lowest state found from six collinear starts. On the structure relaxed from parallel spins, rougher runs with fewer k-points give the states these energies in meV per Mn, by the share of Mn–Mn pairs that are opposed: all at 3.12 Å, −11.5; parallel, 0; half at 3.12 Å, +6.7; this order (2/3 at 3.12 Å), +12.2. With each relaxed and with the full k-points, this state lies 167 meV per Mn below parallel spins. The order that is lowest in the list ends 154 meV per Mn above this one. The list leaves out further states, from +21 up.", "This order ends lower than in the list, after a relaxation that strains the crystal by up to 15.0%.", "Band gap (r²SCAN): none, so it is a metal. Its electrons could fill whole bands, but these overlap the next by at least 1.74 eV. The density of states at the Fermi level, averaged over about 0.1 eV, is 0.12 per eV per atom."]}, "run_times": {"this_calculation": ["VASP, r²SCAN single point, 11 runs (spin-polarised, light settings): from 37 s (2 atoms, 256 k-points) to 12 min (8 atoms, 432 k-points) on 4 vCPUs, summing to 32 min.", "The learned potential PET-OMat, finite-difference Hessian to precondition DFT's relaxation, 9 runs: from 8 s to 11 s (both of those: 4 atoms) on 4 vCPUs, summing to 90 s.", "VASP, r²SCAN relaxation (2 atoms, 1,458 k-points, spin-polarised, 2 steps): 3.0 min on 4 vCPUs (AMD EPYC).", "VASP, r²SCAN relaxation, 8 runs (spin-polarised): from 2.5 min (4 atoms, 300 k-points, 3 steps) to 15 min (4 atoms, 1,782 k-points, 4 steps) on 16 vCPUs, summing to 53 min.", "VASP, r²SCAN single point with band energies (4 atoms, 1,728 k-points, bands at 183 k-points, spin-polarised): 4.6 min on 16 vCPUs (AMD EPYC).", "Together these used 18 vCPU-hours."]}}